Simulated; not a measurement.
{"formula": "La2Sn3", "space_group": "P-1", "property": "relaxed structure and formation energy", "method": {"name": "r²SCAN", "program": "dft", "known_error": "On alloys and other crystals with few anions or none in our tests, it missed measured formation enthalpies by 0.05 eV per atom and volumes by 1.5% on average. Its competing phases and elements may have used any of our builds. Put on one zero, their energies agreed within 0.13 meV per atom in nine of ten, but about one magnetic run in fifty ended in another state."}, "notes": ["A learned potential took the relaxation's first steps, and DFT finished it. No distortion of lower symmetry was looked for, except any that an order of spins or orbitals brings, so the crystal may be unstable against one.", "The values with spin–orbit coupling rest on a further run, with no atom moved. All the others leave it out.", "The hull is built from a list of measured and predicted phases of these elements, in the same method. Most of those were relaxed by a learned potential and then loosely by DFT, which in a few left the potential's cell as it was.", "The states at the Fermi level are averaged over about 0.1 eV.", "A label such as La1 counts that element's sites, in the structure's order.", "The formation energy is relative to double hcp La and grey Sn.", "Our list of phases has no other structure of this formula, so none was compared.", "The relaxed crystal is itself among the listed phases, one from the Materials Project.", "r²SCAN puts grey tin, the reference for Sn, about 0.1 eV per atom too far below white tin, the metal (against the real difference in Mehl et al., arXiv:2010.07168). So a metal's formation energy can be about 0.1 eV too high for each Sn atom, as our fit to measured intermetallics also finds, with a wide scatter. That changes its energy above the hull only where elemental Sn is a competing phase."], "structure": {"cell": {"a": 6.572, "b": 8.758, "c": 11.383, "alpha": 107.55, "beta": 96.84, "gamma": 99.92}, "sites": [["La", "2i", 0.0417, 0.2463, 0.4476], ["La", "2i", 0.1321, 0.249, 0.8788], ["La", "2i", 0.3265, 0.536, 0.2451], ["La", "2i", 0.4417, 0.0706, 0.1648], ["Sn", "2i", 0.0511, 0.8486, 0.8798], ["Sn", "2i", 0.1822, 0.5439, 0.7241], ["Sn", "2i", 0.2248, 0.9078, 0.3655], ["Sn", "2i", 0.333, 0.0983, 0.6339], ["Sn", "2i", 0.3463, 0.6663, 0.9953], ["Sn", "2i", 0.437, 0.6611, 0.5533]], "relaxed_in": "r²SCAN", "before_relaxation": {"source": "a calculated one from the Materials Project", "space_group": "P-1", "cell": {"a": 6.571, "b": 8.74, "c": 11.385, "alpha": 107.49, "beta": 96.83, "gamma": 99.91}, "sites": [["La", "2i", 0.0418, 0.2458, 0.4476], ["La", "2i", 0.1304, 0.2491, 0.8789], ["La", "2i", 0.3274, 0.5357, 0.2449], ["La", "2i", 0.4421, 0.0696, 0.1648], ["Sn", "2i", 0.0517, 0.8494, 0.8804], ["Sn", "2i", 0.1818, 0.5444, 0.7238], ["Sn", "2i", 0.2251, 0.907, 0.3656], ["Sn", "2i", 0.3318, 0.0992, 0.6342], ["Sn", "2i", 0.3491, 0.6649, 0.9948], ["Sn", "2i", 0.4371, 0.6621, 0.553]]}}, "values": {"formation_energy_eV_per_atom": -0.837, "energy_above_hull_meV_per_atom": 0, "cohesive_energy_eV_per_atom": 4.37, "band_gap_eV": 0.0, "states_at_fermi_level_per_eV_per_atom": 0.43, "unenhanced_sommerfeld_coefficient_mJ_per_K2_per_mol_of_atoms": 1.02, "density_g_per_cm3": 6.96, "volume_Å3_per_atom": 30.25, "magnetic_order": "none", "formation_energy_with_spin_orbit_eV_per_atom": -0.84, "band_gap_with_spin_orbit_eV": 0.0, "states_at_fermi_level_with_spin_orbit_per_eV_per_atom": 0.43, "dimensions_of_bonding": 3, "is_polar": false, "nearest_neighbours_Å": {"Sn–Sn": 2.91, "La–Sn": 3.19}, "neighbours": {"La1": "10 Sn at 3.31 to 3.84 Å", "La2": "8 Sn at 3.19 to 3.70 Å and 5 La at 4.08 to 4.32 Å", "La3": "9 Sn at 3.29 to 3.88 Å and 5 La at 4.08 to 4.32 Å", "La4": "9 Sn at 3.26 to 3.66 Å and 4 La at 3.80 to 4.26 Å", "Sn1": "3 Sn (1 at 3.05, 1 at 3.13 and 1 at 3.41 Å) and 7 La at 3.40 to 3.66 Å", "Sn2": "3 Sn (1 at 2.94, 1 at 3.00 and 1 at 3.05 Å) and 6 La at 3.33 to 3.59 Å", "Sn3": "3 Sn (1 at 2.91, 1 at 2.94 and 1 at 3.66 Å) and 5 La at 3.19 to 3.36 Å", "Sn4": "4 Sn (2 at 2.91 to 2.94 and 2 at 3.66 to 3.69 Å) and 5 La at 3.24 to 3.41 Å", "Sn5": "2 Sn at 2.94 and 3.13 Å and 7 La at 3.38 to 3.88 Å [1 more Sn at 3.84 Å]", "Sn6": "2 Sn at 3.00 and 3.02 Å and 6 La at 3.26 to 3.84 Å [3 more Sn at 3.69 to 3.82 Å]"}, "lowest_mixture_of_other_formulas": [{"formula": "La3Sn5", "space_group": "Fdd2", "share_of_atoms": 0.533, "formation_energy_eV_per_atom": -0.801, "structure_is_by_analogy": true}, {"formula": "La3Sn4", "space_group": "Cmcm", "share_of_atoms": 0.467, "formation_energy_eV_per_atom": -0.861, "structure_is_from": "the Materials Project"}], "energy_above_that_mixture_meV_per_atom": -8}, "notes_on_the_results": {"notes": ["No lower state came from starting with parallel or opposed spins."]}, "run_times": {"relaxation_and_ground_state": ["The learned potential PET-MAD, first guess at the structure, which DFT may not use (20 atoms): 22 s on 4 vCPUs (AMD EPYC).", "r²SCAN single point, 7 runs (20 atoms): from 33 s (60 k-points, light settings) to 3.9 min (60 k-points, spin-polarised, light settings) on 4 vCPUs, summing to 15 min.", "r²SCAN single point, 4 runs (20 atoms, 60 k-points, spin-polarised, light settings): 27 to 48 s each on 16 vCPUs, summing to 2.5 min.", "r²SCAN single point (20 atoms, 160 k-points): 4 s on one H100 GPU.", "r²SCAN relaxation (20 atoms, 72 k-points, 5 steps): 49 s on 16 vCPUs (AMD EPYC).", "r²SCAN single point with band energies (20 atoms, 96 k-points, bands at 238 k-points): 50 s on 16 vCPUs (AMD EPYC 9R45).", "r²SCAN single point with density of states (20 atoms, 45 k-points, 360-point k-mesh for the density of states): 29 s on 16 vCPUs (AMD EPYC).", "r²SCAN+SOC single point with density of states (20 atoms, 45 k-points, 360-point k-mesh for the density of states): 9 s on one H100 GPU.", "Together these used 2.3 vCPU-hours and 13 s of an H100."]}}